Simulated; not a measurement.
{"formula": "InN0.933P0.067", "space_group": "P6_3mc", "property": "random alloy", "of": {"alloy": "InN1-xPx", "x": 0.067}, "method": {"name": "r²SCAN on a special quasirandom cell of 120 atoms, at 0 K and without the entropy of mixing; the gap is HSE06's without spin–orbit coupling, self-consistent on one k-point, plus what a dense mesh adds in the end members, and with degenerate band edges averaged", "program": "The DFT code, and icet 4.0 for the arrangement", "known_error": "In our tests on 14 alloys of tetrahedral semiconductors, the gap (with spin–orbit coupling, where that was calculated) was on average 0.2 eV narrower than the measured one (mostly at low temperature)."}, "notes": ["In our tests two codes' mixing energies differed by up to 1.3 meV per atom, which here would be 0.04 eV in the interaction parameter.", "The cell holds only 4 P atoms, so it is a rough stand-in for a random alloy, above all for the bowing.", "The distances are means over each shared site's 4 nearest atoms.", "Our list of phases has no other structure of this formula, so none was compared."], "values": {"band_gap_eV": 0.48, "band_gap_with_spin_orbit_eV": 0.48, "gap_type": "direct", "valence_top_at": "Γ", "conduction_bottom_at": "Γ", "bowing_at_this_x_eV": 3.85, "end_members_gaps_in_this_structure_eV": {"InN": 0.67, "InP": 1.42}, "mixing_energy_meV_per_atom": 35.0, "interaction_parameter_eV_per_shared_site": 1.124, "formation_energy_eV_per_atom": -0.083, "density_g_per_cm3": 6.69, "volume_Å3_per_atom": 16.13, "volume_above_vegards_law_percent": -0.2, "mean_nearest_neighbour_distances_Å": {"In–N": 2.17, "In–P": 2.45}}, "structure": {"cell": {"a": 3.585, "c": 5.796}, "sites": [["In", "2b", "1/3", "2/3", 0], [{"N": 0.933, "P": 0.067}, "2b", "1/3", "2/3", 0.3788]], "relaxed_in": "r²SCAN", "starting_structure": "one between the relaxed InN and InP, both begun in the structure of InN, which is a measured one from the Crystallography Open Database"}, "ground_state": {"method": "r²SCAN", "program": "dft", "energy_above_hull_meV_per_atom": 54}, "notes_on_the_results": {"notes": ["r²SCAN's own gap comes to 0.10 eV, which is too near zero to be told.", "Among measured and predicted phases the hull is of InN (P6_3mc), In3P7N12 (R3m) and In, and lies 19 meV per atom below the end members in this structure, from which the mixing energy is taken.", "The structure is the supercell's average, in InN's symmetry, and the atoms lie up to 0.38 Å from its sites. A learned potential took the relaxation's first steps, and DFT finished it.", "The formation energy is relative to tetragonal In, N₂ molecules and black P (measured enthalpies usually start from red P or else from white P, which lies higher)."]}, "run_times": {"this_property": ["r²SCAN single point, 7 runs (4 atoms): from 3 s (600 k-points, light settings) to 10 s (240 k-points) on 4 vCPUs (AMD EPYC), summing to 44 s.", "r²SCAN relaxation, 2 runs (4 atoms): 7 s (847 k-points, 5 steps) and 9 s (144 k-points, 4 steps) on 4 vCPUs (AMD EPYC).", "r²SCAN relaxation, 2 runs: 8 s (4 atoms, 4,332 k-points, 3 steps) and 1.8 min (120 atoms, 2×2×2 k-mesh, 4 steps) on 16 vCPUs (AMD EPYC).", "r²SCAN single point with band energies, 6 runs (4 atoms): from 3 s (847 k-points, bands at 3 k-points) to 7 s (144 k-points, bands at 64 k-points) on 4 vCPUs (AMD EPYC), summing to 31 s.", "r²SCAN single point with band energies (120 atoms, 1 k-point, bands at 1 k-point): 24 s on 16 vCPUs (AMD EPYC).", "The learned potential PET-MAD, first guess at the structure, which DFT may not use (4 atoms): 9 s on 4 vCPUs (Intel Xeon).", "The learned potential PET-MAD, relaxations of the shaken end members, with the choice of their supercell (120 atoms): 32 s on 4 vCPUs (Intel Xeon).", "HSE06 single point with band energies, 4 runs (4 atoms, bands at 1 k-point): from 7 s (30 k-points) to 16 s (320 k-points) on 16 vCPUs (AMD EPYC), summing to 49 s.", "icet and the learned potential PET-MAD, search for a special quasirandom structure, and its relaxation to start DFT from (120 atoms): 42 s on 4 vCPUs (Intel Xeon).", "r²SCAN+SOC single point with band energies, 2 runs (4 atoms, 30 k-points, bands at 1 k-point): 6 to 11 s each on 4 vCPUs (AMD EPYC).", "HSE06 single point with unfolded bands (120 atoms, 1 k-point, bands at 1 k-point): 25 min on 16 vCPUs (AMD EPYC).", "Together these used 7.8 vCPU-hours.", "Its runs, timed or not, include those on its pure end members."]}}